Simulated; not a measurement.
{"formula": "Ta9NbO25", "space_group": "I-4", "property": "Pockels effect", "method": {"name": "r²SCAN perturbation theory for χ⁽²⁾, the Raman tensors, the Born charges and the vibrations at Γ, in a clamped cell at 0 K and at low optical frequency", "program": "The DFT code, with our own scripts for combining those by Veithen, Gonze and Ghosez's formula", "known_error": "In our tests on ten bulk crystals with gaps over 1.5 eV in r²SCAN, a main entry was typically 16% from the measured one and 0.6 to 1.3 times it, but three or four times off against films of AlN and GaN, and other entries were rougher."}, "notes": ["r is in Voigt's notation, with x, y and z along a, b and c. Symmetry gives the entries that aren't listed, and all change sign in the inverted crystal.", "Each largest value is over all polarisations of the light and directions of the field. The field's sense, which isn't given, is the one that makes r positive, and its parts' signs follow that.", "A field E changes the refractive index n by −n³rE/2.", "The values leave out spin–orbit coupling.", "The remaining notes are on the crystal's structure and ground state.", "In a wide-gap oxide of Ti, V, Nb, Ta, Mo or W, the gap in r²SCAN is typically 0 to 15% below the measured edge of absorption, by our tests."], "structure": {"cell": {"a": 15.835, "c": 3.821}, "sites": [["Ta", "2a", 0, 0, 0], ["Ta", "8g", 0.1008, 0.22, 0.0051], ["Ta", "8g", 0.1207, 0.6795, 0.9912], ["Nb", "2c", 0, 0.5, 0.25], ["O", "2b", 0, 0, 0.5], ["O", "8g", 0.0129, 0.7217, 0.9999], ["O", "8g", 0.0507, 0.1157, 0.0031], ["O", "8g", 0.0598, 0.4221, 0.5085], ["O", "8g", 0.1124, 0.2517, 0.5048], ["O", "8g", 0.1497, 0.6606, 0.4936], ["O", "8g", 0.177, 0.7859, 0.9957]], "relaxed_in": "r²SCAN", "starting_structure": "a guess, made by putting other elements into another crystal's structure, and relaxing or resizing it with learned potentials"}, "values": {"largest_r_pm_per_V": 0.57, "largest_n3r_pm_per_V": 5.67, "largest_n3r_over_the_permittivity_along_the_field_pm_per_V": 0.17, "of_the_largest_r": {"light_polarised": "at θ = 49° from z and φ = −36° from x", "field": "at θ = 68° from z and φ = −60° from x", "electrons_part_pm_per_V": 0.26, "ions_part_pm_per_V": 0.31, "clamped_permittivity_along_the_field": 33.3, "vibrations_that_give_most": [{"frequency_cm-1": 221, "part_pm_per_V": 0.41, "kinetic_energy": "56% on O and 41% on Ta"}, {"frequency_cm-1": 655, "part_pm_per_V": 0.37, "kinetic_energy": "94% on O"}, {"frequency_cm-1": 665, "part_pm_per_V": -0.31, "kinetic_energy": "96% on O"}]}, "r_pm_per_V": {"r41": 0.53, "r63": 0.35, "r13": -0.12, "r51": 0.05}, "electrons_parts_pm_per_V": {"r41": 0.23, "r63": 0.22, "r13": 0.02, "r51": 0.02}, "ions_parts_pm_per_V": {"r41": 0.3, "r63": 0.14, "r13": -0.14, "r51": 0.03}, "refractive_indices_for_light_polarised": {"across c": 2.181, "along c": 2.114}}, "ground_state": {"method": "r²SCAN", "program": "dft", "energy_above_hull_meV_per_atom": 0, "magnetic_order": "none"}, "notes_on_the_results": {"notes": ["The electrons' response keeps r²SCAN's own gap, which is about 3.4 eV on its k-mesh, though a mesh can miss the band edges. The cell is clamped, as above its acoustic resonances, so the part that a piezoelectric strain adds is left out.", "The product n³r is largest for about the same light and field as r.", "The ratio of n³r to the clamped permittivity along the field is largest for about the same light and field as r."]}, "run_times": {"this_property": ["r²SCAN DFPT Raman tensors and χ⁽²⁾ with their ground state (35 atoms, 10 k-points, 40-point k-mesh for the density and further k-points of its own for the field's response): 4.8 min on 16 vCPUs (AMD EPYC).", "r²SCAN DFPT Γ-point phonons, permittivity and Born charges with their ground state (35 atoms, 24 k-points, further k-points of its own for the field's response): 2.2 min on 16 vCPUs (AMD EPYC).", "Together these used 1.9 vCPU-hours."]}}